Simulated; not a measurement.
{"series": "on several surfaces: H₂S dissociates at a bond to H", "what_changes": "the surface", "about": "These values are gathered from the members' own records, and the series may have further members that aren't given here. A pair of members is compared in the methods that have both. The methods disagree on it if two put it in opposite orders, each by more than any stated margin, and it's otherwise too close to tell if one is within that margin. Signs are counted likewise. A percentage is null where the mean size is within the margin. Agreement between methods doesn't show that they're right.", "quantities": [{"quantity": "the barrier from the lowest earlier minimum on the surface to the saddle, in eV"}, {"quantity": "the largest rise on the whole way from the reactants to the products, any desorption included, in eV"}, {"quantity": "the saddle's energy from the gas, in eV"}, {"quantity": "the adsorption energy, in eV", "methods_and_checks": [{"for": ["Mo(110), with half a layer of O in threefold hollows (2×1)", "Ru(0001), with a quarter layer of O in hcp hollows (2×2)", "W(110), with half a layer of O in threefold hollows (2×1)", "bare TiN(100)", "bare cubic TaN(100), distorted"], "about": "Plane-wave PAW DFT on slabs in the DFT code, with no zero-point terms. A learned potential proposed the structures, r²SCAN+rVV10 converged them, and any other method is a single point on those. This sort of step missed our check against measurements. Against 10 barriers from the gas to the dissociation of H₂, CH₄ and NH₃ on elemental metals, derived from experiments, r²SCAN+rVV10 was off by 0.34 eV on average (55% of their mean size), and too low in 9. Of 24 differences over 0.3 eV between those cases, r²SCAN+rVV10 had the right sign in 24, and was off by 0.26 eV (35%) on average. Most of the references are for a rigid face, where ours relaxes. That of H₂ on Ru is on the way in from the gas, where ours is a later saddle. No precursor was checked. RPBE has no dispersion term, so can put a state that dispersion binds, as it does a large adsorbed molecule, far too high. The methods' agreement is therefore also counted without it."}, {"for": ["bare GaAs(110)", "bare Ge(100), with buckled dimers (p(2×2))", "bare InAs(110)", "bare InP(110)", "bare MgO(100)", "bare monoclinic WO₃(001)", "bare rutile TiO₂(110)", "bare α-Al₂O₃(0001)"], "about": "Plane-wave PAW DFT on slabs in the DFT code, with no zero-point terms. A learned potential proposed the structures, r²SCAN+rVV10 converged them, and any other method is a single point on those. This sort of step missed our check against measurements. Against 2 measured activation energies of water's and methanol's sticking on Si(001), with zero-point terms added, r²SCAN+rVV10 was off by 0.45 eV on average (123% of their mean size), and too low in each. On the same structures the error was 0.27 eV (74%) in HSE06-D3(BJ), 0.33 eV (92%) in rev-vdW-DF2, 0.15 eV (40%) in RPBE. An apparent activation energy of sticking is only a rough measure of the saddle's energy from the gas. No precursor was checked. RPBE has no dispersion term, so can put a state that dispersion binds, as it does a large adsorbed molecule, far too high. The methods' agreement is therefore also counted without it."}, {"for": ["bare RuO₂(110)"], "about": "Plane-wave PAW DFT on slabs in the DFT code, with no zero-point terms. A learned potential proposed the structures, r²SCAN+rVV10 converged them, and any other method is a single point on those. This sort of step missed our check against measurements. Against 10 barriers from the gas to the dissociation of H₂, CH₄ and NH₃ on elemental metals, derived from experiments, r²SCAN+rVV10 was off by 0.34 eV on average (55% of their mean size), and too low in 9. Of 24 differences over 0.3 eV between those cases, r²SCAN+rVV10 had the right sign in 24, and was off by 0.26 eV (35%) on average. Most of the references are for a rigid face, where ours relaxes. That of H₂ on Ru is on the way in from the gas, where ours is a later saddle. No precursor was checked. The methods' agreement is therefore also counted without them."}], "members": [{"member": "Mo(110), with half a layer of O in threefold hollows (2×1)", "r²SCAN+rVV10": -0.81, "rev-vdW-DF2": -0.73, "RPBE": -0.11}, {"member": "Ru(0001), with a quarter layer of O in hcp hollows (2×2)", "r²SCAN+rVV10": -1.41, "rev-vdW-DF2": -1.27, "RPBE": -0.58}, {"member": "W(110), with half a layer of O in threefold hollows (2×1)", "r²SCAN+rVV10": -0.77, "rev-vdW-DF2": -0.7, "RPBE": -0.08}, {"member": "bare GaAs(110)", "r²SCAN+rVV10": -0.86, "HSE06-D3(BJ)": -0.96, "rev-vdW-DF2": -0.74, "RPBE": -0.24, "ωB97M-V": -0.76}, {"member": "bare Ge(100), with buckled dimers (p(2×2))", "r²SCAN+rVV10": -0.79, "HSE06-D3(BJ)": -0.84, "rev-vdW-DF2": -0.66, "RPBE": -0.25}, {"member": "bare InAs(110)", "r²SCAN+rVV10": -0.79, "HSE06-D3(BJ)": -0.88, "rev-vdW-DF2": -0.69, "RPBE": -0.24, "ωB97M-V": -0.73}, {"member": "bare InP(110)", "r²SCAN+rVV10": -0.89, "HSE06-D3(BJ)": -0.97, "rev-vdW-DF2": -0.79, "RPBE": -0.33, "ωB97M-V": -0.79}, {"member": "bare MgO(100)", "r²SCAN+rVV10": -0.39, "HSE06-D3(BJ)": -0.49, "rev-vdW-DF2": -0.31, "RPBE": 0.04, "ωB97M-V": -0.28}, {"member": "bare RuO₂(110)", "note": "Its own record lists a doubt.", "r²SCAN+rVV10": -1.39, "rev-vdW-DF2": -1.35, "RPBE": -0.62}, {"member": "bare TiN(100)", "note": "Its own record lists a doubt. The program warned of one of its states in rev-vdW-DF2 and RPBE.", "r²SCAN+rVV10": -0.57, "rev-vdW-DF2": -0.52, "RPBE": -0.03}, {"member": "bare cubic TaN(100), distorted", "note": "Its own record lists a doubt. The program warned of one of its states in rev-vdW-DF2 and RPBE.", "r²SCAN+rVV10": -0.92, "rev-vdW-DF2": -0.84, "RPBE": -0.19}, {"member": "bare monoclinic WO₃(001)", "r²SCAN+rVV10": -0.88, "HSE06-D3(BJ)": -0.91, "rev-vdW-DF2": -0.78, "RPBE": -0.1}, {"member": "bare rutile TiO₂(110)", "r²SCAN+rVV10": -0.82, "HSE06-D3(BJ)": -0.9, "rev-vdW-DF2": -0.73, "RPBE": -0.12, "ωB97M-V": -0.78}, {"member": "bare α-Al₂O₃(0001)", "r²SCAN+rVV10": -1.01, "HSE06-D3(BJ)": -1.07, "rev-vdW-DF2": -0.92, "RPBE": -0.51, "ωB97M-V": -0.93}], "agreement": {"margin": 0.03, "rev-vdW-DF2 against r²SCAN+rVV10": {"on_each_member's_sign": {"agree": 14, "disagree": 0}, "on_each_pair's_order": {"agree": 74, "disagree": 0, "too_close_to_tell": 17}, "mean_difference": 0.0907, "mean_absolute_difference_as_percent_of_the_mean_size": 10.3, "mean_absolute_difference_in_changes_between_members_as_percent_of_their_mean_size": 11.2}, "HSE06-D3(BJ) against r²SCAN+rVV10": {"on_each_member's_sign": {"agree": 8, "disagree": 0}, "on_each_pair's_order": {"agree": 20, "disagree": 0, "too_close_to_tell": 8}, "mean_difference": -0.0737, "mean_absolute_difference_as_percent_of_the_mean_size": 9.2, "mean_absolute_difference_in_changes_between_members_as_percent_of_their_mean_size": 16.1}, "ωB97M-V against r²SCAN+rVV10": {"on_each_member's_sign": {"agree": 6, "disagree": 0}, "on_each_pair's_order": {"agree": 10, "disagree": 0, "too_close_to_tell": 5}, "mean_difference": 0.0817, "mean_absolute_difference_as_percent_of_the_mean_size": 10.3, "mean_absolute_difference_in_changes_between_members_as_percent_of_their_mean_size": 14.2}, "RPBE against r²SCAN+rVV10": {"on_each_member's_sign": {"agree": 12, "disagree": 1, "too_close_to_tell": 1}, "on_each_pair's_order": {"agree": 67, "disagree": 5, "too_close_to_tell": 19}, "mean_difference": 0.639, "mean_absolute_difference_as_percent_of_the_mean_size": 72.7, "mean_absolute_difference_in_changes_between_members_as_percent_of_their_mean_size": 49.5}}}, {"quantity": "the reaction energy, in eV", "methods_and_checks": [{"for": ["Mo(110), with half a layer of O in threefold hollows (2×1)", "Ru(0001), with a quarter layer of O in hcp hollows (2×2)", "W(110), with half a layer of O in threefold hollows (2×1)", "bare TiN(100)", "bare cubic TaN(100), distorted"], "about": "Plane-wave PAW DFT on slabs in the DFT code, with no zero-point terms. A learned potential proposed the structures, r²SCAN+rVV10 converged them, and any other method is a single point on those. This sort of step missed our check against measurements. Against 10 barriers from the gas to the dissociation of H₂, CH₄ and NH₃ on elemental metals, derived from experiments, r²SCAN+rVV10 was off by 0.34 eV on average (55% of their mean size), and too low in 9. Of 24 differences over 0.3 eV between those cases, r²SCAN+rVV10 had the right sign in 24, and was off by 0.26 eV (35%) on average. Most of the references are for a rigid face, where ours relaxes. That of H₂ on Ru is on the way in from the gas, where ours is a later saddle. No precursor was checked. RPBE has no dispersion term, so can put a state that dispersion binds, as it does a large adsorbed molecule, far too high. The methods' agreement is therefore also counted without it."}, {"for": ["bare GaAs(110)", "bare GaN(10-10)", "bare Ge(100), with buckled dimers (p(2×2))", "bare InAs(110)", "bare InP(110)", "bare MgO(100)", "bare monoclinic WO₃(001)", "bare rutile TiO₂(110)", "bare α-Al₂O₃(0001)"], "about": "Plane-wave PAW DFT on slabs in the DFT code, with no zero-point terms. A learned potential proposed the structures, r²SCAN+rVV10 converged them, and any other method is a single point on those. This sort of step missed our check against measurements. Against 2 measured activation energies of water's and methanol's sticking on Si(001), with zero-point terms added, r²SCAN+rVV10 was off by 0.45 eV on average (123% of their mean size), and too low in each. On the same structures the error was 0.27 eV (74%) in HSE06-D3(BJ), 0.33 eV (92%) in rev-vdW-DF2, 0.15 eV (40%) in RPBE. An apparent activation energy of sticking is only a rough measure of the saddle's energy from the gas. No precursor was checked. RPBE has no dispersion term, so can put a state that dispersion binds, as it does a large adsorbed molecule, far too high. The methods' agreement is therefore also counted without it."}, {"for": ["bare RuO₂(110)"], "about": "Plane-wave PAW DFT on slabs in the DFT code, with no zero-point terms. A learned potential proposed the structures, r²SCAN+rVV10 converged them, and any other method is a single point on those. This sort of step missed our check against measurements. Against 10 barriers from the gas to the dissociation of H₂, CH₄ and NH₃ on elemental metals, derived from experiments, r²SCAN+rVV10 was off by 0.34 eV on average (55% of their mean size), and too low in 9. Of 24 differences over 0.3 eV between those cases, r²SCAN+rVV10 had the right sign in 24, and was off by 0.26 eV (35%) on average. Most of the references are for a rigid face, where ours relaxes. That of H₂ on Ru is on the way in from the gas, where ours is a later saddle. No precursor was checked. The methods' agreement is therefore also counted without them."}], "members": [{"member": "Mo(110), with half a layer of O in threefold hollows (2×1)", "r²SCAN+rVV10": -2.04, "rev-vdW-DF2": -1.84, "RPBE": -1.02}, {"member": "Ru(0001), with a quarter layer of O in hcp hollows (2×2)", "r²SCAN+rVV10": -1.95, "rev-vdW-DF2": -1.81, "RPBE": -1.08}, {"member": "W(110), with half a layer of O in threefold hollows (2×1)", "r²SCAN+rVV10": -2.19, "rev-vdW-DF2": -1.93, "RPBE": -1.17}, {"member": "bare GaAs(110)", "r²SCAN+rVV10": -0.95, "HSE06-D3(BJ)": -1.05, "rev-vdW-DF2": -0.77, "RPBE": -0.32, "ωB97M-V": -0.94}, {"member": "bare GaN(10-10)", "note": "Its own record lists a doubt.", "r²SCAN+rVV10": -2.86, "HSE06-D3(BJ)": -2.98, "rev-vdW-DF2": -2.62, "RPBE": -2.19, "ωB97M-V": -2.88}, {"member": "bare Ge(100), with buckled dimers (p(2×2))", "r²SCAN+rVV10": -1.75, "HSE06-D3(BJ)": -1.74, "rev-vdW-DF2": -1.38, "RPBE": -1.02}, {"member": "bare InAs(110)", "r²SCAN+rVV10": -0.83, "HSE06-D3(BJ)": -0.92, "rev-vdW-DF2": -0.68, "RPBE": -0.28, "ωB97M-V": -0.86}, {"member": "bare InP(110)", "r²SCAN+rVV10": -1.16, "HSE06-D3(BJ)": -1.25, "rev-vdW-DF2": -1.02, "RPBE": -0.61, "ωB97M-V": -1.17}, {"member": "bare MgO(100)", "r²SCAN+rVV10": -0.65, "HSE06-D3(BJ)": -0.82, "rev-vdW-DF2": -0.47, "RPBE": -0.09, "ωB97M-V": -0.55}, {"member": "bare RuO₂(110)", "note": "Its own record lists a doubt.", "r²SCAN+rVV10": -2.0, "rev-vdW-DF2": -1.87, "RPBE": -1.15}, {"member": "bare TiN(100)", "note": "Its own record lists a doubt. The program warned of one of its states in RPBE.", "r²SCAN+rVV10": -1.14, "rev-vdW-DF2": -0.83, "RPBE": -0.28}, {"member": "bare cubic TaN(100), distorted", "note": "Its own record lists a doubt. The program warned of one of its states in rev-vdW-DF2 and RPBE.", "r²SCAN+rVV10": -2.69, "rev-vdW-DF2": -2.36, "RPBE": -1.76}, {"member": "bare monoclinic WO₃(001)", "r²SCAN+rVV10": 0.06, "HSE06-D3(BJ)": 0.19, "rev-vdW-DF2": 0.21, "RPBE": 1.04}, {"member": "bare rutile TiO₂(110)", "r²SCAN+rVV10": -1.01, "HSE06-D3(BJ)": -1.15, "rev-vdW-DF2": -0.85, "RPBE": -0.22, "ωB97M-V": -1.0}, {"member": "bare α-Al₂O₃(0001)", "r²SCAN+rVV10": -1.61, "HSE06-D3(BJ)": -1.69, "rev-vdW-DF2": -1.48, "RPBE": -1.19, "ωB97M-V": -1.57}], "agreement": {"margin": 0.03, "rev-vdW-DF2 against r²SCAN+rVV10": {"on_each_member's_sign": {"agree": 15, "disagree": 0}, "on_each_pair's_order": {"agree": 100, "disagree": 1, "too_close_to_tell": 4}, "mean_difference": 0.205, "mean_absolute_difference_as_percent_of_the_mean_size": 13.4, "mean_absolute_difference_in_changes_between_members_as_percent_of_their_mean_size": 9.4}, "HSE06-D3(BJ) against r²SCAN+rVV10": {"on_each_member's_sign": {"agree": 9, "disagree": 0}, "on_each_pair's_order": {"agree": 36, "disagree": 0}, "mean_difference": -0.0722, "mean_absolute_difference_as_percent_of_the_mean_size": 8.5, "mean_absolute_difference_in_changes_between_members_as_percent_of_their_mean_size": 10.4}, "ωB97M-V against r²SCAN+rVV10": {"on_each_member's_sign": {"agree": 7, "disagree": 0}, "on_each_pair's_order": {"agree": 21, "disagree": 0}, "mean_difference": 0.0143, "mean_absolute_difference_as_percent_of_the_mean_size": 2.4, "mean_absolute_difference_in_changes_between_members_as_percent_of_their_mean_size": 6.3}, "RPBE against r²SCAN+rVV10": {"on_each_member's_sign": {"agree": 15, "disagree": 0}, "on_each_pair's_order": {"agree": 91, "disagree": 9, "too_close_to_tell": 5}, "mean_difference": 0.762, "mean_absolute_difference_as_percent_of_the_mean_size": 49.9, "mean_absolute_difference_in_changes_between_members_as_percent_of_their_mean_size": 24.2}}}]}